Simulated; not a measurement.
{"formula": "ScTi2", "space_group": "Cmcm", "property": "magnetic ordering temperature, exchange couplings and magnons", "method": {"name": "r²SCAN linear response, with a classical Monte Carlo", "program": "The DFT code and UppASD 6.0.2"}, "notes": ["The spins are turned slightly, with all the electrons free to relax, and the energy is mapped on E = −Σ J e·e over pairs of unit vectors, so a positive J favours parallel spins.", "The Curie–Weiss temperature is much rougher than an ordering temperature, and can have the wrong sign where couplings compete.", "A coupling's neighbours are the number of such pairs that an atom of its first site has, on average."], "caution": "Some of these results are doubtful; see the notes after them.", "values": {"neel_temperature_K": 215, "mean_field_temperature_K": 334, "curie_weiss_temperature_K": -463, "model_keeps_the_order": true, "magnon_bandwidth_meV": 351, "fastest_magnon_speed_km_per_s": 130, "mean_spins_with_what_they_induce_μB": {"Ti": 0.65}, "chief_couplings": [{"pair": "Ti–Ti", "distance_Å": 2.85, "neighbours": 2, "spins": "opposed", "J_meV": -13.6}, {"pair": "Ti–Ti", "distance_Å": 2.88, "neighbours": 2, "spins": "opposed", "J_meV": -16.5}, {"pair": "Ti–Ti", "distance_Å": 2.94, "neighbours": 2, "spins": "parallel", "J_meV": -12.3}, {"pair": "Ti–Ti", "distance_Å": 3.53, "neighbours": 1, "spins": "opposed", "J_meV": -17.4}, {"pair": "Ti–Ti", "distance_Å": 4.16, "neighbours": 2, "spins": "parallel", "J_meV": -5.2}, {"pair": "Ti–Ti", "distance_Å": 4.78, "neighbours": 2, "spins": "parallel", "J_meV": 10.7}]}, "structure": {"cell": {"a": 9.68, "b": 5.122, "c": 4.778}, "sites": [["Sc", "4c", 0, 0.1948, 0.25], ["Ti", "8g", 0.1823, 0.6677, 0.25]], "relaxed_in": "r²SCAN", "starting_structure": "a calculated one from the Open Quantum Materials Database"}, "ground_state": {"method": "r²SCAN", "program": "dft", "energy_above_hull_meV_per_atom": 58, "magnetic_order": "antiferromagnetic"}, "notes_on_the_results": {"notes": ["The state that began with all its spins parallel has lost its moments, and lies 15 meV per spin above this order in r²SCAN, which is far less than parallel spins do in the model. So its spins don't follow the model, and none of these values can be relied on.", "In this calculation it is a metal.", "All of one atom's couplings add up to: Ti +86.3 meV. In such a sum each counts as positive where it favours this order. The model fades them out between 12 and 24 Å, and each sum is of the faded ones, though the chief couplings are given whole. Couplings that aren't listed change these sums markedly. In the model, parallel spins lie 103 meV per spin above this order, with the structure held.", "This order isn't quite stable in the model, but cooling it in UppASD finds nothing that is lower by a thousandth of its energy.", "In one direction its order has next to no stiffness, since its layers or chains are hardly coupled or since couplings cancel, and a lone layer or chain of such spins never quite orders. So the Monte Carlo's figure is only an estimate: the temperature at which the order spreads across the finite sample that was simulated, or across one of its layers. Whether and where the real crystal orders would depend on its anisotropy and on quantum fluctuations, which are left out. Couplings that oppose this order cancel 43% of those that favour it. The Monte Carlo's figure is sensitive to errors in that share.", "The magnons are from linear spin-wave theory without anisotropy. The long waves' speed in the slowest direction couldn't be settled. The higher magnons would be broadened by the electrons' spin flips. The model holds these small moments at a fixed size, so its magnons may be far off.", "The response is on a k-mesh of 720 points, with a smearing of 0.1 eV.", "Moments this small change their size as they turn, which the model leaves out, so the temperatures may be wrong by a factor of two or more.", "A metal's distant couplings converge slowly. In our test on 142 metals of up to 16 atoms, by the force theorem, a k-mesh 1.5 times as fine, with the couplings faded out by 36 Å, changed the mean-field temperature by a median 1%. It changed those stiffnesses and magnon speeds that we would give as values by a median 3%, and one in ten by over 14%, and it reversed the order's stability against small turns in 9 of the metals.", "The remaining notes are on the crystal's structure and ground state.", "Only some starts reach its moments, and DFT often gives such a metal moments that the real one lacks, so this one's may not be real."]}, "run_times": {"this_property": ["r²SCAN single point (6 atoms, 128 k-points, spin-polarised, light settings): 12 s on 4 vCPUs (AMD EPYC).", "r²SCAN single point with exchange couplings (6 atoms, 720 k-points, spin-polarised): 6.3 min on 16 vCPUs (Intel Xeon).", "UppASD, classical Heisenberg Monte Carlo temperature scan with the model's ground state and spin waves (4 spins and 3,866 couplings per cell, supercells of some thousands of spins): 10 min on 4 vCPUs (AMD EPYC).", "Together these used 2.4 vCPU-hours."]}}